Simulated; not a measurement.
{"formula": "Sc3GaS6", "space_group": "Cmc2_1", "property": "electric field gradients and quadrupole couplings", "method": {"name": "r²SCAN", "program": "dft", "known_error": "In our tests on 74 crystals, 83 quadrupole couplings of various elements lay typically 10% from the measured ones, and within 25% four times in five, though small ones can be far off."}, "notes": ["The gradients are for atoms at rest. Vzz is the tensor's principal value of largest size. A coupling is the size of eQVzz/h, for the isotope's tabulated quadrupole moment Q (Stone, IAEA, INDC(NDS)-0833, 2021). A site's number counts its element's sites in the structure's order.", "The remaining notes are on the crystal's structure and ground state.", "The gap in r²SCAN is typically 20 to 30% too narrow, by our tests."], "caution": "Some of these results are doubtful; see the notes after them.", "values": {"sites": {"Sc1": {"Vzz_1e21_V_per_m2": -2.03, "asymmetry": 0.57, "isotope": "45Sc", "quadrupole_coupling_size_MHz": 10.8, "highest_NQR_line_MHz": 2.23}, "Sc2": {"Vzz_1e21_V_per_m2": -3.03, "asymmetry": 0.38, "isotope": "45Sc", "quadrupole_coupling_size_MHz": 16.1, "highest_NQR_line_MHz": 3.4}, "Ga": {"Vzz_1e21_V_per_m2": -3.45, "asymmetry": 0.56, "Vzz_axis": "along c (towards a neighbouring S)", "isotope": "69Ga", "quadrupole_coupling_size_MHz": 14.3, "highest_NQR_line_MHz": 7.5}, "S1": {"Vzz_1e21_V_per_m2": 10.3, "asymmetry": 0.1, "isotope": "33S", "quadrupole_coupling_size_MHz": 17.3, "highest_NQR_line_MHz": 8.67}, "S2": {"Vzz_1e21_V_per_m2": 4.65, "asymmetry": 0.07, "isotope": "33S", "quadrupole_coupling_size_MHz": 7.81, "highest_NQR_line_MHz": 3.91}, "S3": {"Vzz_1e21_V_per_m2": 1.01, "asymmetry": 0.98, "isotope": "33S", "quadrupole_coupling_size_MHz": 1.69, "highest_NQR_line_MHz": 0.972}, "S4": {"Vzz_1e21_V_per_m2": 6.65, "asymmetry": 0.54, "isotope": "33S", "quadrupole_coupling_size_MHz": 11.2, "highest_NQR_line_MHz": 5.84}}}, "structure": {"cell": {"a": 10.172, "b": 12.707, "c": 6.168}, "sites": [["Sc", "4a", 0, 0.0947, 0], ["Sc", "8b", 0.185, 0.4024, 0.0979], ["Ga", "4a", 0, 0.2957, 0.6268], ["S", "4a", 0, 0.2833, 0.2634], ["S", "4a", 0, 0.4599, 0.7831], ["S", "8b", 0.1636, 0.0345, 0.2971], ["S", "8b", 0.1691, 0.2259, 0.819]], "relaxed_in": "r²SCAN", "starting_structure": "a calculated one from the Alexandria database"}, "ground_state": {"method": "r²SCAN", "program": "dft", "energy_above_hull_meV_per_atom": 75, "magnetic_order": "none"}, "notes_on_the_results": {"notes": ["By Löwdin's projections, Ga's p orbital along the axis of Vzz holds 0.62 electrons, and the two across it 0.56 each on average. These counts move charge from anions to cations, so they compare only between sites with like neighbours, and to about 0.03 electron. In our tests an imbalance of under 0.2 electron followed the gradient poorly.", "Where the asymmetry is near 1, Vzz's sign and axis say little."]}, "run_times": {"this_property": ["r²SCAN single point with electric field gradients (20 atoms, 90 k-points): 30 s on 4 vCPUs (AMD EPYC).", "r²SCAN single point (20 atoms, 90 k-points): 45 s on 4 vCPUs (AMD EPYC).", "Together these used 5.0 vCPU-minutes."]}}